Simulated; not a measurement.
{"formula": "Sr2FeO4", "space_group": "I4/mmm", "property": "optical response and colour of a metal", "method": {"name": "r²SCAN+U (U = 2.5 eV on Fe)", "program": "dft", "known_error": "In our tests on 21 metals, its reflectance near 633 nm missed the measured one by 4 percentage points in the median, but by 19 to 28 in copper, TiN and AuAl₂, and in an earlier test by 38 in VN."}, "notes": ["The spectrum is that of independent particles, without local fields or spin–orbit coupling. The free electrons' damping isn't calculated, but taken as 0.1 eV. The transitions between bands are smeared by 0.1 eV, and their lifetimes, which would smooth peaks and dips, are left out.", "A reflectance is a flat surface's at normal incidence, and the colour is that of its mirror reflection in daylight. They and ε are means over polarisations. The film is free-standing and has that mean ε, and the sunlight is AM1.5G. The sphere is far smaller than the wavelength, and a value for a range is a mean over photon energy.", "These are the figures of the magnetic order that is given, and can change much with that order. The plasma energy and colour can be far off if the moments are false.", "The lowest plasmon is taken as the first energy at which ε₁ rises through zero with an ε₂ under 2, or under 5 if that zero is sharp. The strongest peak of energy loss can lie far higher.", "The remaining notes are on the crystal's structure and ground state.", "r²SCAN+U can choose the wrong magnetic order, or give one to a crystal that really has none."], "caution": "The crystal's structure or ground state is in some doubt; see the notes after the results.", "values": {"unscreened_plasma_energy_of_free_electrons_eV": 2.44, "least_unscreened_plasma_energy_over_polarisations_eV": 0.73, "polarisation_of_plasmon_and_onset": "across c", "lowest_plasmon_eV": 1.44, "interband_onset_eV": null, "width_of_clear_window_above_plasmon_eV": 0.93, "reflectance_percent": {"450 nm": 23, "550 nm": 18, "633 nm": 14, "650 nm": 14}, "permittivity_at_633_nm": {"ε1": 5.1, "ε2": 1.3}, "interband_ε2": {"0.5 eV": 3.5, "0.75 eV": 2.1, "1 eV": 1.5, "1.25 eV": 0.99, "1.5 eV": 0.78, "2 eV": 1.3, "3 eV": 5.3, "5 eV": 0.75}, "colour_CIELAB": {"L*": 50, "a*": -3, "b*": -10, "C*": 10}, "sunlight_absorbed_by_an_opaque_piece_percent": 72, "daylight_through_a_10_nm_film_percent": 74, "width_of_hyperbolic_range_eV": 0.95, "absorption_of_a_small_sphere_in_water_um2_per_um3": {"400 to 700 nm": 8.6, "700 to 1350 nm": 15}, "mean_interband_ε2_from_800_to_2500_nm": 1.6}, "structure": {"cell": {"a": 3.855, "c": 12.431}, "sites": [["Sr", "4e", 0, 0, 0.3571], ["Fe", "2a", 0, 0, 0], ["O", "4c", 0, 0.5, 0], ["O", "4e", 0, 0, 0.1569]], "relaxed_in": "r²SCAN+U (U = 2.5 eV on Fe)", "starting_structure": "a calculated one from the Materials Project"}, "ground_state": {"method": "r²SCAN+U", "program": "dft", "energy_above_hull_meV_per_atom": 0, "magnetic_order": "ferromagnetic", "kind_of_order_is_decided_in_this_method": false}, "notes_on_the_results": {"notes": ["The free electrons' plasma energy is 2.44 eV (2.9 across c and 0.7 along c). The plasmon is given for light polarised across c, where the crystal conducts best. With the transitions between bands, the lowest plasmon lies at 1.44 eV, where that polarisation's ε₁ rises through zero and ε₂, with the free electrons' part, is 1.0. By axis, the lowest plasmons are: 1.44 eV across c and none under 8 eV (a zero at 0.26 eV is too damped) along c.", "Up to 8 eV, the mean ε₂ of the transitions between bands has local peaks of 6.6 at 3.2 eV, 3.1 at 6.3 eV and 3.4 at 7.2 eV. For light polarised across c, the ε₂ of the transitions between bands is already over 1 at 0.3 eV, the lowest energy that is looked at, so no onset is given. But it falls under 1 higher up. Counting only energies below 5 eV, it stays there longest from 1.29 eV, and that stretch ends at 2.37 eV. It stays under 1 from the plasmon up to 2.37 eV, which is a clear window of 0.93 eV.", "At 633 nm, by axis, ε is 3.1 + 0.85i across c and 9.0 + 2.2i along c. Depending on the polarisation, it reflects 9% across c and 26% along c, a contrast of 17 points.", "Between 0.5 and 5 eV, a small sphere of it in water absorbs with its most prominent peak at 3.69 eV, where its cross-section for each volume is 52 μm² per μm³ and ε is −0.28 + 3.1i for the polarisation that absorbs most. The sphere's plasmon needs ε₁ near −3.5 and a small ε₂.", "From 0.32 eV to 1.27 eV the crystal is hyperbolic: ε₁ is negative for one polarisation and positive for another, and in both larger in size than ε₂. The loss matters least at 0.45 eV, where ε is −35 + 15i across c and 4.1 + 0.78i along c. Its lower end is set by the positive ε₁, where ε is 1.6 + 1.9i along c. Its upper end is set by the negative ε₁, where ε is −1.4 + 1.4i across c.", "The remaining notes are on the crystal's structure and ground state.", "The magnetic order is undecided, since the lowest states are too close to rank with confidence.", "The Fe ions lie on a symmetry axis and, by a rough count from the net moment, may have their d level partly filled, and no run started from a Jahn–Teller distortion that alternates from ion to ion. So r²SCAN+U could have missed a gap that needs such a distortion, or an order of the orbitals or charges.", "The crystal comes out as a metal with its U, which suits insulators: a U favours moments, and an order of charges or orbitals that would open a gap can be missed."]}, "run_times": {"this_property": ["r²SCAN+U single point with independent-particle optics (7 atoms, 1,600 k-points, 45 empty bands, spin-polarised): 2.1 min on 16 vCPUs (AMD EPYC)."]}}